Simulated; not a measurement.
{"formula": "YbHgF4", "space_group": "P4/mmm", "property": "relaxed structure and formation energy", "method": {"name": "r²SCAN", "program": "dft", "known_error": "On oxides and halides in our tests, it missed measured formation enthalpies by 0.07 eV per atom and volumes by 1% on average. Its competing phases and elements may have used any of our builds. Put on one zero, their energies agreed within 0.13 meV per atom in nine of ten, but about one magnetic run in fifty ended in another state."}, "notes": ["A learned potential took the relaxation's first steps, and DFT finished it. No distortion of lower symmetry was looked for, except any that an order of spins or orbitals brings, so the crystal may be unstable against one.", "The values with spin–orbit coupling rest on a further run, with no atom moved and the spins started along c. All the others leave it out.", "The hull is built from a list of measured and predicted phases of these elements, in the same method. Most of those were relaxed by a learned potential and then loosely by DFT, which in a few left the potential's cell as it was.", "The states at the Fermi level are averaged over about 0.1 eV.", "The formation energy is relative to fcc Yb, solid Hg and F₂ molecules.", "Our list of phases has no other structure of this formula, so none was compared.", "r²SCAN binds trivalent Yb too weakly, by about 0.6 eV for each Yb atom beyond its usual error, and divalent YbCl₂ by 0.4, in our tests against measurement. It also puts Yb's filled 4f levels too high, which narrows the gap of a compound of divalent Yb or closes it.", "r²SCAN can give a metal moments that are too large, or that the real one lacks, and can choose the wrong order."], "caution": "Some of these results are doubtful; see the notes after them.", "structure": {"cell": {"a": 3.826, "c": 6.004}, "sites": [["Yb", "1a", 0, 0, 0], ["Hg", "1d", 0.5, 0.5, 0.5], ["F", "4i", 0, 0.5, 0.2122]], "relaxed_in": "r²SCAN", "before_relaxation": {"source": "a calculated one from the Open Quantum Materials Database", "space_group": "P4/mmm", "cell": {"a": 3.775, "c": 5.381}, "sites": [["Yb", "1a", 0, 0, 0], ["Hg", "1d", 0.5, 0.5, 0.5], ["F", "4i", 0, 0.5, 0.2356]]}}, "values": {"formation_energy_eV_per_atom": -3.016, "energy_above_hull_meV_per_atom": 185, "cohesive_energy_eV_per_atom": 4.02, "band_gap_eV": 0.0, "states_at_fermi_level_per_eV_per_atom": 0.96, "unenhanced_sommerfeld_coefficient_mJ_per_K2_per_mol_of_atoms": 2.26, "density_g_per_cm3": 8.5, "volume_Å3_per_atom": 14.64, "magnetic_order": "ferromagnetic", "kind_of_order_is_decided_in_this_method": false, "net_moment_μB_per_formula_unit": 0.7, "formation_energy_with_spin_orbit_eV_per_atom": -3.016, "band_gap_with_spin_orbit_eV": 0.0, "states_at_fermi_level_with_spin_orbit_per_eV_per_atom": 0.96, "dimensions_of_bonding": 3, "is_polar": false, "nearest_neighbours_Å": {"Yb–F": 2.3, "Hg–F": 2.58}, "neighbours": {"Yb": "8 F at 2.30 Å [YbF₈ cube]", "Hg": "8 F at 2.58 Å [distorted HgF₈ cube]", "F": "2 Yb at 2.30 Å (113° apart) and 2 Hg at 2.58 Å"}, "shortest_distances_of_other_pairs_Å": {"Yb–Yb": 3.83, "Hg–Hg": 3.83}, "lowest_mixture_of_other_formulas": [{"formula": "YbF3", "space_group": "Pnma", "share_of_atoms": 0.667, "formation_energy_eV_per_atom": -4.123, "structure_is_from": "the Materials Project"}, {"formula": "HgF", "space_group": "I4/mmm", "share_of_atoms": 0.333, "formation_energy_eV_per_atom": -1.358, "structure_is_from": "the Materials Project"}], "energy_above_that_mixture_meV_per_atom": 185}, "notes_on_the_results": {"notes": ["Through its 8 F, Yb shares edges with 4 Yb and 8 Hg. Through its 8 F, Hg shares edges with 8 Yb and 4 Hg.", "The magnetic order is undecided, since the lowest states are too close to rank with confidence.", "With an open 4f shell on Yb, the crystal may really have a gap: in our tests r²SCAN left none in NaYbS₂, to which HSE06 gave 2.2 eV."]}, "run_times": {"relaxation_and_ground_state": ["The learned potential PET-MAD, first guess at the structure, which DFT may not use (6 atoms): 13 s on 4 vCPUs (AMD EPYC).", "r²SCAN single point, 21 runs: from 6 s (6 atoms, 294 k-points, light settings) to 50 s (12 atoms, 128 k-points, spin-polarised, light settings) on 4 vCPUs (Intel Xeon), summing to 8.3 min.", "r²SCAN relaxation, 3 runs (spin-polarised): from 10 s (6 atoms, 968 k-points, 5 steps) to 13 s (12 atoms, 484 k-points, 2 steps) on 16 vCPUs (AMD EPYC), summing to 35 s.", "r²SCAN relaxation (6 atoms, 400 k-points, spin-polarised, 5 steps): 62 s on 4 vCPUs (Intel Xeon).", "r²SCAN single point with band energies (6 atoms, 968 k-points, bands at 233 k-points, spin-polarised): 12 s on 16 vCPUs (AMD EPYC).", "r²SCAN single point with density of states (6 atoms, 216 k-points, 1,728-point k-mesh for the density of states, spin-polarised): 17 s on 4 vCPUs (Intel Xeon).", "r²SCAN+SOC single point with density of states (6 atoms, 216 k-points, 1,728-point k-mesh for the density of states): 14 s on 16 vCPUs (AMD EPYC).", "Together these used 56 vCPU-minutes."]}}